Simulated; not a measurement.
{"formula": "Tm2Te4SO14", "space_group": "P-1", "property": "electric field gradients and quadrupole couplings", "method": {"name": "r²SCAN", "program": "our DFT code", "known_error": "In our tests on 74 crystals, 83 quadrupole couplings of various elements lay typically 10% from the measured ones, and within 25% four times in five, though small ones can be far off."}, "notes": ["The gradients are for atoms at rest. Vzz is the tensor's principal value of largest size. A coupling is the size of eQVzz/h, for the isotope's tabulated quadrupole moment Q (Stone, IAEA, INDC(NDS)-0833, 2021). A site's number counts its element's sites in the structure's order.", "Spin–orbit coupling is left out, which can move the gradients at and beside Te. In our tests it moved some heavy elements' by next to nothing, and Bi's in Bi₂Se₃ by over half.", "Any hyperfine field from the 4f moments of Tm is left out.", "The remaining notes are on the crystal's structure and ground state.", "Tm is calculated as trivalent, with its 4f electrons held in the core, so their moment and levels are left out. Its PAW file is pslibrary's, regenerated with an added f projector that was set by agreement with VASP.", "Tm's empty 4f level may really lie below the conduction band, and narrow the gap.", "The gap in r²SCAN is usually too narrow, unless a real 4f level lies inside it.", "The ground state's values with spin–orbit coupling are our DFT code's without it, plus the changes that VASP finds in r²SCAN, since our DFT code can't add it with our PAW files that hold 4f electrons in the core."], "caution": "Some of these results are doubtful; see the notes after them.", "structure": {"cell": {"a": 6.765, "b": 9.3, "c": 9.835, "alpha": 90.23, "beta": 72.81, "gamma": 89.02}, "sites": [["Tm", "2i", 0.1279, 0.1947, 0.4219], ["Tm", "2i", 0.25, 0.9804, 0.7181], ["Te", "2i", 0.1214, 0.2519, 0.0427], ["Te", "2i", 0.2679, 0.9003, 0.2136], ["Te", "2i", 0.4292, 0.6369, 0.8565], ["Te", "2i", 0.4445, 0.6964, 0.4589], ["S", "2i", 0.019, 0.4531, 0.7142], ["O", "2i", 0.0236, 0.9263, 0.3692], ["O", "2i", 0.0216, 0.3769, 0.5817], ["O", "2i", 0.0786, 0.4019, 0.2848], ["O", "2i", 0.0837, 0.1221, 0.1964], ["O", "2i", 0.0978, 0.6253, 0.1588], ["O", "2i", 0.1719, 0.1117, 0.9037], ["O", "2i", 0.2222, 0.8132, 0.5629], ["O", "2i", 0.2359, 0.4723, 0.7164], ["O", "2i", 0.2283, 0.7839, 0.8768], ["O", "2i", 0.3526, 0.1637, 0.5634], ["O", "2i", 0.398, 0.7357, 0.2774], ["O", "2i", 0.4102, 0.0309, 0.2939], ["O", "2i", 0.4224, 0.2524, 0.0426], ["O", "2i", 0.4305, 0.3194, 0.3317]], "relaxed_in": "r²SCAN", "starting_structure": "a measured one from the Crystallography Open Database"}, "values": {"sites": {"Tm1": {"Vzz_1e21_V_per_m2": null}, "Tm2": {"Vzz_1e21_V_per_m2": null}, "Te1": {"Vzz_1e21_V_per_m2": -53.8, "asymmetry": 0.54}, "Te2": {"Vzz_1e21_V_per_m2": -52.1, "asymmetry": 0.38}, "Te3": {"Vzz_1e21_V_per_m2": -49.0, "asymmetry": 0.23}, "Te4": {"Vzz_1e21_V_per_m2": -52.7, "asymmetry": 0.35}, "S": {"Vzz_1e21_V_per_m2": -1.35, "asymmetry": 0.42, "isotope": "33S", "quadrupole_coupling_size_MHz": 2.27, "highest_NQR_line_MHz": 1.17}, "O1": {"Vzz_1e21_V_per_m2": 11.4, "asymmetry": 0.03, "Vzz_axis": "towards a neighbouring Te", "isotope": "17O", "quadrupole_coupling_size_MHz": 7.03, "highest_NQR_line_MHz": 2.11}, "O2": {"Vzz_1e21_V_per_m2": 14.1, "asymmetry": 0.09, "Vzz_axis": "towards a neighbouring S", "isotope": "17O", "quadrupole_coupling_size_MHz": 8.75, "highest_NQR_line_MHz": 2.62}, "O3": {"Vzz_1e21_V_per_m2": 13.8, "asymmetry": 0.18, "Vzz_axis": "towards a neighbouring S", "isotope": "17O", "quadrupole_coupling_size_MHz": 8.55, "highest_NQR_line_MHz": 2.55}, "O4": {"Vzz_1e21_V_per_m2": 10.8, "asymmetry": 0.13, "Vzz_axis": "towards a neighbouring Te", "isotope": "17O", "quadrupole_coupling_size_MHz": 6.66, "highest_NQR_line_MHz": 1.99}, "O5": {"Vzz_1e21_V_per_m2": 13.3, "asymmetry": 0.14, "Vzz_axis": "towards a neighbouring S", "isotope": "17O", "quadrupole_coupling_size_MHz": 8.21, "highest_NQR_line_MHz": 2.45}, "O6": {"Vzz_1e21_V_per_m2": 10.6, "asymmetry": 0.23, "Vzz_axis": "towards a neighbouring Te", "isotope": "17O", "quadrupole_coupling_size_MHz": 6.58, "highest_NQR_line_MHz": 1.95}, "O7": {"Vzz_1e21_V_per_m2": 10.4, "asymmetry": 0.36, "Vzz_axis": "towards a neighbouring Te", "isotope": "17O", "quadrupole_coupling_size_MHz": 6.41, "highest_NQR_line_MHz": 1.88}, "O8": {"Vzz_1e21_V_per_m2": 13.2, "asymmetry": 0.22, "Vzz_axis": "towards a neighbouring S", "isotope": "17O", "quadrupole_coupling_size_MHz": 8.19, "highest_NQR_line_MHz": 2.44}, "O9": {"Vzz_1e21_V_per_m2": 10.9, "asymmetry": 0.55, "Vzz_axis": "towards a neighbouring Te", "isotope": "17O", "quadrupole_coupling_size_MHz": 6.76, "highest_NQR_line_MHz": 1.93}, "O10": {"Vzz_1e21_V_per_m2": 11.5, "asymmetry": 0.17, "Vzz_axis": "towards a neighbouring Te", "isotope": "17O", "quadrupole_coupling_size_MHz": 7.12, "highest_NQR_line_MHz": 2.12}, "O11": {"Vzz_1e21_V_per_m2": 12.5, "asymmetry": 0.43, "Vzz_axis": "at 27° to its shortest bond (to Te)", "isotope": "17O", "quadrupole_coupling_size_MHz": 7.72, "highest_NQR_line_MHz": 2.24}, "O12": {"Vzz_1e21_V_per_m2": 10.6, "asymmetry": 0.45, "Vzz_axis": "towards a neighbouring Te", "isotope": "17O", "quadrupole_coupling_size_MHz": 6.55, "highest_NQR_line_MHz": 1.89}, "O13": {"Vzz_1e21_V_per_m2": 11.7, "asymmetry": 0.66, "Vzz_axis": "at 16° to its shortest bond (to Te)", "isotope": "17O", "quadrupole_coupling_size_MHz": 7.26, "highest_NQR_line_MHz": 2.03}, "O14": {"Vzz_1e21_V_per_m2": 12.0, "asymmetry": 0.4, "Vzz_axis": "towards a neighbouring Te", "isotope": "17O", "quadrupole_coupling_size_MHz": 7.46, "highest_NQR_line_MHz": 2.17}}}, "ground_state": {"method": "r²SCAN", "program": "our DFT code", "energy_above_hull_meV_per_atom": 0, "magnetic_order_without_4f_moments": "none"}, "notes_on_the_results": {"notes": ["In 10²¹ V/m², Vzz comes out as +13.1 (asymmetry 0.42) at Tm1 and −14.8 (asymmetry 0.42) at Tm2. That isn't given as a value, since the 4f electrons are frozen as a round shell, which leaves out their own gradient.", "By Löwdin's projections, O2's p orbital along the axis of Vzz holds 1.44 electrons, and the two across it 1.79 each on average; O3's p orbital along the axis of Vzz holds 1.45 electrons, and the two across it 1.79 each on average; O5's p orbital along the axis of Vzz holds 1.46 electrons, and the two across it 1.79 each on average. These counts move charge from anions to cations, so they compare only between sites with like neighbours, and to about 0.03 electron. In our tests such counts followed large changes of a gradient, but not always those of about 10%."]}, "run_times": {"this_property": ["Our DFT code, r²SCAN single point with electric field gradients (42 atoms, 72 k-points): 36 s on 16 vCPUs (AMD EPYC).", "Our DFT code, r²SCAN single point (42 atoms, 72 k-points): 58 s on 16 vCPUs (AMD EPYC).", "Together these used 25 vCPU-minutes."]}}